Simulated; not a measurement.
{"formula": "UCr6P4", "space_group": "P-6m2", "property": "plasma frequency and Fermi velocity", "method": {"name": "r²SCAN", "program": "The DFT code and BoltzTraP2 26.3.1", "known_error": "In our tests on 28 metals, its plasma frequencies missed the measured ones by 13% in the median and were mostly too high, most of all in the magnets Fe and FeSn, at 1.7 and 2.6 times the measured."}, "notes": ["BoltzTraP2 interpolated the bands from 330 irreducible k-points. The sums over the Fermi surface are at 300 K, without spin–orbit coupling, averaged over magnetic domains. The plasma frequency is Drude's, unscreened. All electrons are taken to have one mean free path λ, which isn't calculated. Correlations that make electrons heavier are left out.", "In reality an actinide's 5f bands are much changed by spin–orbit coupling and by correlation, which are left out, so these figures are only a rough guide wherever those bands reach the Fermi level.", "These are the figures of the magnetic order that is given, and can change much with that order.", "The remaining notes are on the crystal's structure and ground state.", "r²SCAN puts the magnetic metals Cr, Fe and Co too low in energy beside many of their compounds, so one that has been made can seem unstable, most of all where that element is among its competing phases.", "A partly filled 5f shell has several states in r²SCAN, and a calculation can end in one that is up to 0.1 eV per atom above the lowest, with another gap and another ranking of the magnetic orders. In our tests, r²SCAN's volumes for metals with moments on uranium ran from 4% too small to 7% too large.", "DFT can miss strong correlation in the 5f bands of uranium, so the real states at the Fermi level may be quite different.", "r²SCAN can give a metal moments that are too large, or that the real one lacks, and can choose the wrong order."], "caution": "The crystal's structure or ground state is in some doubt; see the notes after the results.", "structure": {"cell": {"a": 7.05, "c": 3.556}, "sites": [["U", "1a", 0, 0, 0], ["Cr", "3j", 0.5364, 0.4636, 0], ["Cr", "3k", 0.2042, 0.7958, 0.5], ["P", "1c", "1/3", "2/3", 0], ["P", "3k", 0.8149, 0.1851, 0.5]], "relaxed_in": "r²SCAN", "starting_structure": "a calculated one from the Materials Project"}, "values": {"plasma_frequency_eV": 1.39, "rms_fermi_velocity_1e5_m_per_s": 1.64, "resistivity_times_mean_free_path_1e-16_ohm_m2": 45.9, "lowest_plasma_frequency_eV": 0.98, "highest_plasma_frequency_eV": 1.98, "resistivity_times_mean_free_path_along_best_axis_1e-16_ohm_m2": 26.5, "resistivity_times_mean_free_path_along_worst_axis_1e-16_ohm_m2": 72.5}, "ground_state": {"method": "r²SCAN", "program": "dft", "energy_above_hull_meV_per_atom": 23, "magnetic_order": "antiferromagnetic"}, "notes_on_the_results": {"notes": ["The plasma frequency is 0.98 eV in the ab plane and 1.98 along c, with a root mean square of 1.39. On their own k-mesh, these sums have 0.38 states per eV and atom at the Fermi level.", "The resistivity times λ is 72.5 × 10⁻¹⁶ Ω m² in the ab plane and 26.5 along c, with a harmonic mean of 45.9.", "The remaining notes are on the crystal's structure and ground state.", "The ground state's moments on uranium are the spins alone, without the orbital moments that spin–orbit coupling brings. The real moments on uranium, and their order, may be quite different, and in many such metals they vanish.", "In its magnetic order, a distortion shifts atoms by up to 0.06 Å, which is averaged out in the structure that is given."]}, "run_times": {"this_property": ["r²SCAN single point with band energies, 5 runs (22 atoms, 336 k-points, spin-polarised): from 6.8 min (bands at 132 k-points) to 11 min (bands at 54 k-points) on 16 vCPUs (AMD EPYC), summing to 49 min.", "BoltzTraP2, band interpolation and Boltzmann transport, 3 runs (22 atoms, 24 bands): from 5 s (54 irreducible k-points) to 11 s (330 irreducible k-points) on 4 vCPUs (AMD EPYC), summing to 22 s.", "Together these used 13 vCPU-hours."]}}